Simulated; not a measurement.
{"formula": "Rb2KLaCl6", "space_group": "P2_1/c", "property": "effective masses", "method": {"name": "r²SCAN+rVV10 without spin–orbit coupling or phonons, as the bare bands' conductivity masses, averaged over each edge's carriers at 300 K", "program": "The DFT code and BoltzTraP2 26.3.1"}, "notes": ["A carrier's mass is the harmonic mean over directions.", "The distance to the next band is the least at one k-point, among the states within 0.1 eV of the edge.", "A density-of-states mass gives the effective density of states at 300 K, and can lie under the conductivity mass where a band isn't parabolic.", "Values are capped at 50 mₑ. A heavier mass is only rough, and the interpolation's noise can make it far too light.", "Coordinates of k are in the reciprocal axes of the conventional cell.", "The remaining notes are on the crystal's structure and ground state.", "The gap of a halide in r²SCAN+rVV10 is typically 25 to 35% too narrow, by our tests."], "caution": "Some of these results are doubtful; see the notes after them.", "structure": {"cell": {"a": 7.554, "b": 8.161, "c": 13.017, "beta": 123.31}, "sites": [["Rb", "4e", 0.2147, 0.0786, 0.7457], ["K", "2a", 0, 0, 0], ["La", "2d", 0.5, 0, 0.5], ["Cl", "4e", 0.1465, 0.1813, 0.4466], ["Cl", "4e", 0.2587, 0.7133, 0.4332], ["Cl", "4e", 0.3834, 0.0483, 0.2594]], "relaxed_in": "r²SCAN+rVV10", "starting_structure": "a calculated one from the Alexandria database"}, "values": {"electron_mass_mₑ": "over 50", "electron_masses_by_direction_mₑ": {"at 8° from a": "over 50", "at 8° from the normal to the ab plane": "over 50", "along b": "over 50"}, "electron_density_of_states_mass_mₑ": 37, "effective_density_of_conduction_states_at_300_K_per_cm3": 5.6e+21, "conduction_bottom_at": "zone-boundary point k = (0.5, 0, 0)", "distance_to_the_next_conduction_band_eV": 0.0, "hole_mass_mₑ": 15, "hole_masses_by_direction_mₑ": {"at 2° from the normal to the ab plane": 7.7, "along b": 23, "at 2° from a": 38}, "hole_density_of_states_mass_mₑ": 16, "effective_density_of_valence_states_at_300_K_per_cm3": 1.6e+21, "valence_top_at": "zone-boundary point k = (0.5, 0, 0)", "distance_to_the_next_valence_band_eV": 0.0}, "ground_state": {"method": "r²SCAN+rVV10", "program": "dft", "energy_above_hull_meV_per_atom": 45, "magnetic_order": "none"}, "notes_on_the_results": {"notes": ["Electrons, whose edge lies at the zone-boundary point k = (0.5, 0, 0): 790 mₑ at 8° from a, 2200 at 8° from the normal to the ab plane and 3000 along b, with a harmonic mean of 1500. Their density-of-states mass, with all bands and valleys, is 36.6 mₑ. Two bands meet at the edge, to within 5 meV."], "on_the_method": {"known_error": "We have no test on bands as narrow as its electrons' and holes', whose masses depend strongly on the functional, and whose real carriers often hop as small polarons."}}, "run_times": {"this_property": ["r²SCAN+rVV10 single point with band energies, 5 runs (20 atoms, 18 k-points): from 8 s (bands at 5 k-points) to 93 s (bands at 320 k-points) on 16 vCPUs, summing to 3.3 min.", "BoltzTraP2, band interpolation and Boltzmann transport (20 atoms, 32 bands, 198 irreducible k-points): 7 s on 4 vCPUs (Intel Xeon).", "Together these used 54 vCPU-minutes."]}}